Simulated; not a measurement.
{"formula": "GeO2N", "space_group": "Pm", "property": "piezoelectric response", "method": {"name": "r²SCAN+rVV10, from the Berry phases and stresses of strained cells, the Born charges and the vibrations at Γ, at 0 K, with the response to a field in r²SCAN", "program": "dft", "known_error": "In our tests of r²SCAN on three crystals like wurtzite, d₃₃ was 2 to 20% from the measured one, and a soft crystal's coefficients, or those whose electrons' and atoms' parts largely cancel, can be much further off."}, "notes": ["The coefficients are the independent ones of one domain, in Voigt's notation, with x along a and y in the plane of a and b. e is for a held strain, and d for a free crystal. Both change sign in the inverted crystal.", "The remaining notes are on the crystal's structure and ground state.", "The gap in r²SCAN+rVV10 is typically 20 to 30% too narrow, by our tests."], "values": {"largest_longitudinal_e_C_per_m2": 0.4, "largest_longitudinal_d_pC_per_N": 14.3, "largest_shear_d_pC_per_N": 22.8, "size_of_hydrostatic_d_pC_per_N": 2.4, "largest_longitudinal_g_mV_m_per_N": 291, "largest_thickness_coupling_k2_percent": 9.4, "largest_shear_thickness_coupling_k2_percent": 7.3, "largest_clamped_film_e31f_C_per_m2": 0.23, "largest_harvesting_figure_GPa": 1.1, "e_C_per_m2": {"e11": -0.4, "e12": 0.1, "e13": 0.05, "e15": 0.02, "e24": 0.0, "e26": 0.08, "e31": 0.02, "e32": 0.03, "e33": 0.0, "e35": 0.05}, "d_pC_per_N": {"d11": -14.0, "d12": 0.2, "d13": 11.5, "d15": 6.2, "d24": -1.2, "d26": 5.5, "d31": 0.4, "d32": 0.0, "d33": 0.2, "d35": 4.2}, "elastic_constants_GPa": {"C11": 36.9, "C12": 4.0, "C13": 9.3, "C22": 237, "C23": 7.3, "C33": 16.5, "C44": 5.9, "C55": 10.8, "C66": 14.3, "C15": 1.4, "C25": 3.3, "C35": -2.2, "C46": 1.0}}, "structure": {"cell": {"a": 4.896, "b": 2.972, "c": 8.047, "beta": 104.69}, "sites": [["Ge", "1a", 0, 0, 0], ["Ge", "1a", 0.3954, 0, 0.748], ["O", "1a", 0.0652, 0, 0.7953], ["O", "1a", 0.6303, 0, 0.9533], ["O", "1b", 0.1224, 0.5, 0.1113], ["O", "1b", 0.4326, 0.5, 0.6385], ["N", "1a", 0.6485, 0, 0.3488], ["N", "1a", 0.8746, 0, 0.4114]], "relaxed_in": "r²SCAN+rVV10", "starting_structure": "a calculated one from the Alexandria database"}, "ground_state": {"method": "r²SCAN+rVV10", "program": "dft", "energy_above_hull_meV_per_atom": 147, "magnetic_order": "none"}, "notes_on_the_results": {"notes": ["The longitudinal e is largest in size along (x, y, z) = (−1.00, 0.00, 0.05), at +0.40 C/m². Of that, −0.22 comes from the electrons with the atoms held, and +0.62 from the atoms' shifts, to which the vibration at 479 cm⁻¹ (89% O and 11% Ge, by kinetic energy) gives +0.55.", "A plate's most nearly longitudinal thickness vibration has a coupling k² of up to 9.4%, with the plate's normal along (x, y, z) = (−0.99, 0.00, 0.12). Along it, the static permittivity with the cell held is 4.8, and the stiffness against stretching is 36 GPa. A shear thickness vibration's k² is up to 7.3%, with the normal along (x, y, z) = (0.92, 0.38, −0.10). Its motion is along (x, y, z) = (0.91, −0.40, −0.04), with an e of 0.33 C/m² in size and a stiffness at zero field of 30.7 GPa. The static permittivity along that normal is 5.1.", "In a film that its substrate holds in the plane, the transverse coefficient e₃₁,f, which is the charge on its faces for a stretch in the plane, is up to 0.23 C/m² in size, with the film's normal along (x, y, z) = (−0.64, 0.76, 0.16). With that normal, e₃₁,f is +0.23 C/m² for a stretch along (x, y, z) = (0.76, 0.64, 0.00), against −0.06 for one across that. Of the +0.23, −0.21 comes from the electrons with the atoms held, and +0.44 from the atoms' shifts. The harvesting figure e₃₁,f²/ε is up to 1.1 GPa, with the normal along (x, y, z) = (0.48, 0.00, 0.87), where e₃₁,f is 0.18 C/m² in size and the film's relative permittivity is 3.5.", "In size, the largest longitudinal d is 14.3 pC/N, along (x, y, z) = (−1.00, 0.00, 0.09). The largest voltage coefficient g of a plate with electrodes on its faces, which is d over the free crystal's permittivity, both along its normal, is 291 mV m/N, along (x, y, z) = (−0.99, 0.00, 0.12). The largest shear coefficient of any cut is 22.8 pC/N in size, with the field along (x, y, z) = (0.87, 0.00, 0.49), and the shear in a plane that contains the field. The hydrostatic coefficient, which is the polarisation that an equal pressure on all sides gives, is 2.4 pC/N in size."]}, "run_times": {"this_property": ["r²SCAN+rVV10 finite-difference Γ-point phonons with their ground state (8 atoms, 80 k-points): 39 s on 16 vCPUs (AMD EPYC).", "r²SCAN DFPT permittivity and Born charges with their ground state (8 atoms, 80 k-points, further k-points of its own for the field's response): 8 s on 16 vCPUs (AMD EPYC).", "r²SCAN+rVV10 single point with Berry-phase polarisation, 9 runs (8 atoms, 135 k-points): 5 to 7 s each on 4 vCPUs (AMD EPYC), summing to 52 s.", "Together these used 16 vCPU-minutes."]}}